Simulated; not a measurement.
{"formula": "Pb3Ga3SbSi2O14", "space_group": "P321", "property": "piezoelectric response", "method": {"name": "r²SCAN, from the Berry phases and stresses of strained cells, the Born charges and the vibrations at Γ, at 0 K", "program": "dft", "known_error": "In our tests of r²SCAN on three crystals like wurtzite, d₃₃ was 2 to 20% from the measured one, and a soft crystal's coefficients, or those whose electrons' and atoms' parts largely cancel, can be much further off."}, "notes": ["The values leave out spin–orbit coupling.", "The remaining notes are on the crystal's structure and ground state.", "The gap in r²SCAN is typically 20 to 30% too narrow, by our tests.", "With spin–orbit coupling a gap in r²SCAN is usually too narrow, so it needn't be nearer the real one than the gap without."], "caution": "Some of these results are doubtful; see the notes after them.", "values": {"largest_longitudinal_e_C_per_m2": null, "largest_longitudinal_d_pC_per_N": null, "largest_shear_d_pC_per_N": null, "size_of_hydrostatic_d_pC_per_N": null, "largest_longitudinal_g_mV_m_per_N": null, "largest_thickness_coupling_k2_percent": null, "largest_shear_thickness_coupling_k2_percent": null, "largest_clamped_film_e31f_C_per_m2": null, "largest_harvesting_figure_GPa": null, "e_C_per_m2": null, "d_pC_per_N": null}, "structure": {"cell": {"a": 8.362, "c": 5.095}, "sites": [["Pb", "3e", 0.4248, 0, 0], ["Ga", "3f", 0.7469, 0, 0.5], ["Sb", "1a", 0, 0, 0], ["Si", "2d", "1/3", "2/3", 0.4724], ["O", "2d", "1/3", "2/3", 0.7867], ["O", "6g", 0.0938, 0.2198, 0.7706], ["O", "6g", 0.173, 0.7013, 0.3426]], "relaxed_in": "r²SCAN", "starting_structure": "a calculated one from the Materials Cloud three-dimensional crystals database, as copied in the data set Massive Atomic Diversity"}, "ground_state": {"method": "r²SCAN", "program": "dft", "energy_above_hull_meV_per_atom": 0, "magnetic_order": "none"}, "notes_on_the_results": {"notes": ["No reliable coefficients were found. The lowest vibration at Γ has a frequency of 13i cm⁻¹, which is within its error of zero, so the calculation can't tell whether the crystal would distort. That vibration's kinetic energy is 77% Pb and 15% O."]}, "run_times": {"this_property": ["r²SCAN DFPT Γ-point phonons, permittivity and Born charges with their ground state (23 atoms, 36 k-points, further k-points of its own for the field's response): 59 s on 16 vCPUs (AMD EPYC)."]}}